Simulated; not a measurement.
{"formula": "BaFeF6", "space_group": "R-3m", "property": "magnetocrystalline anisotropy and orbital moments", "method": {"name": "r²SCAN with spin–orbit coupling, by second variation with a local stand-in for r²SCAN's exchange–correlation kernel in the spins' response", "program": "dft", "known_error": "On 20 ferromagnetic metals in our tests, given their measured structures and orders, it had the measured easy direction for 15 and the anisotropy constant within a factor of two for 10, but another order can reverse its sign."}, "notes": ["These values belong to the calculated collinear order, which may well not be the real one, and another order would have others.", "The finest k-mesh has 2,600 points, with 72 empty bands and a smearing of 0.1 eV.", "The remaining notes are on the crystal's structure and ground state.", "r²SCAN+U can choose the wrong magnetic order, or give one to a crystal that really has none."], "caution": "The crystal's structure or ground state is in some doubt; see the notes after the results.", "structure": {"cell": {"a": 7.398, "c": 7.068}, "sites": [["Ba", "3a", 0, 0, 0], ["Fe", "3b", 0, 0, 0.5], ["F", "18h", 0.1151, 0.8849, 0.6582]], "relaxed_in": "r²SCAN+U (U = 2.5 eV on Fe)", "starting_structure": "a calculated one, made by putting other elements into a structure from the Materials Project or the Crystallography Open Database and relaxing it with the learned potential PET-OMat"}, "values": {"anisotropy_constant_MJ_per_m3": null}, "ground_state": {"method": "r²SCAN+U", "program": "dft", "energy_above_hull_meV_per_atom": 15, "magnetic_order": "ferromagnetic", "kind_of_order_is_decided_in_this_method": false}, "notes_on_the_results": {"notes": ["None of the figures below is given as a value, since it is an oxide or a halide that comes out as a metal, which is often false and then spoils the anisotropy.", "Spin–orbit coupling is added to the collinear state by second variation. In r²SCAN the spin moments within atomic spheres are Fe 3.29, F 0.06 μB. This calculation leaves out the U, so its moments and gap differ from the ground state's. The net spin moment gives μ₀M = 0.42 T.", "The easy axis comes out as c. Spins at right angles to it, along a, cost 0.155 meV per magnetic atom more, so K = 0.223 MJ/m³, to within about 0.003 from the k-points and their smearing.", "Orbital moments within atomic spheres, in second variation, with the spins along c and then along a, and positive where parallel to the atom's spin: Fe 0.002 and 0.001 μB.", "The remaining notes are on the crystal's structure and ground state.", "The crystal lies 15 meV per atom above another structure of this formula, one built by analogy with a form of BaNiF₆, in space group C2/m, which starts out like this one and relaxes to a lower minimum.", "The Fe ions lie on a symmetry axis and, by a rough count from the net moment, may have their d level partly filled. Uniform strains that split it led to no clearly lower state, but no run started from a Jahn–Teller distortion that alternates from ion to ion. So r²SCAN+U could have missed a gap that needs such a distortion, or an order of the orbitals or charges.", "The crystal comes out as a metal with its U, which suits insulators: a U favours moments, and an order of charges or orbitals that would open a gap can be missed."]}, "run_times": {"this_property": ["r²SCAN single point with force-theorem magnetic anisotropy (8 atoms, 325 k-points, spin-polarised): 34 s on 4 vCPUs (AMD EPYC).", "r²SCAN single point with force-theorem magnetic anisotropy (8 atoms, 325 k-points, 2,600-point k-mesh for the non-self-consistent bands, spin-polarised): 36 s on 16 vCPUs (AMD EPYC).", "pymatgen, Ewald sums of magnetic dipoles: 1 s on 4 vCPUs (Intel Xeon).", "Together these used 12 vCPU-minutes."]}}